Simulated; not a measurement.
{"formula": "Zr2Pd4Zn3", "space_group": "C2/m", "property": "relaxed structure and formation energy", "method": {"name": "r²SCAN", "program": "dft", "known_error": "On alloys and other crystals with few anions or none in our tests, it missed measured formation enthalpies by 0.05 eV per atom and volumes by 1.5% on average. Its competing phases and elements may have used any of our builds. Put on one zero, their energies agreed within 0.13 meV per atom in nine of ten, but about one magnetic run in fifty ended in another state."}, "notes": ["A learned potential took the relaxation's first steps, and DFT finished it. No distortion of lower symmetry was looked for, except any that an order of spins or orbitals brings, so the crystal may be unstable against one.", "The hull is built from a list of measured and predicted phases of these elements, in the same method. Most of those were relaxed by a learned potential and then loosely by DFT, which in a few left the potential's cell as it was.", "In our tests the cohesive energies of 22 transition metals missed by 0.4 eV per atom on average, and a compound carries its elements' errors in proportion.", "The states at the Fermi level are averaged over about 0.1 eV.", "A label such as Pd1 counts that element's sites, in the structure's order.", "The formation energy is relative to ω-Zr (lower in r²SCAN than its usual form), fcc Pd (ferromagnetic in r²SCAN, unlike the real metal; the moments lower that metal by about 10 meV per Pd atom) and hcp Zn.", "Our list of phases has no other structure of this formula, so none was compared."], "values": {"formation_energy_eV_per_atom": -0.621, "energy_above_hull_meV_per_atom": 27, "cohesive_energy_eV_per_atom": 4.2, "band_gap_eV": 0.0, "states_at_fermi_level_per_eV_per_atom": 0.35, "unenhanced_sommerfeld_coefficient_mJ_per_K2_per_mol_of_atoms": 0.82, "density_g_per_cm3": 9.36, "volume_Å3_per_atom": 15.85, "magnetic_order": "none", "dimensions_of_bonding": 3, "is_polar": false, "nearest_neighbours_Å": {"Zn–Zn": 2.5, "Pd–Zn": 2.73, "Zr–Pd": 2.78}, "neighbours": {"Zr": "7 Pd at 2.78 to 2.84 Å and 5 Zn (2 at 2.84, 2 at 2.90 and 1 at 2.92 Å) [cuboctahedron]", "Pd1": "6 Zn at 2.73 to 2.83 Å, 3 Zr (2 at 2.78 and 1 at 2.84 Å) and 3 Pd (1 at 2.87 and 2 at 2.92 Å) [cuboctahedron]", "Pd2": "4 Zn (2 at 2.75, 1 at 2.80 and 1 at 2.85 Å), 4 Zr (1 at 2.79, 2 at 2.80 and 1 at 2.82 Å) and 4 Pd (2 at 2.89 and 2 at 2.92 Å) [cuboctahedron]", "Zn1": "8 Pd (4 at 2.75, 2 at 2.83 and 2 at 2.85 Å) and 4 Zr at 2.90 Å [cuboctahedron]", "Zn2": "3 Zn (1 at 2.50 and 2 at 3.02 Å), 6 Pd (1 at 2.73, 2 at 2.75 and 3 at 2.80 Å) and 3 Zr (2 at 2.84 and 1 at 2.92 Å) [cuboctahedron]"}, "lowest_mixture_of_other_formulas": [{"formula": "ZrPd2Zn", "space_group": "Pmmn", "share_of_atoms": 0.741, "formation_energy_eV_per_atom": -0.7, "structure_is_from": "OQMD"}, {"formula": "PdZn", "space_group": "P4/mmm", "share_of_atoms": 0.148, "formation_energy_eV_per_atom": -0.596, "structure_is_from": "the Materials Project"}, {"formula": "ZrZn2", "space_group": "Fd-3m", "share_of_atoms": 0.111, "formation_energy_eV_per_atom": -0.374, "structure_is_from": "the Materials Project"}], "energy_above_that_mixture_meV_per_atom": 27}, "structure": {"cell": {"a": 8.709, "b": 4.039, "c": 8.485, "beta": 107.11}, "sites": [["Zr", "4i", 0.3194, 0, 0.7751], ["Pd", "4i", 0.0222, 0, 0.3391], ["Pd", "4i", 0.3425, 0, 0.1097], ["Zn", "2a", 0, 0, 0], ["Zn", "4i", 0.3505, 0, 0.4417]], "relaxed_in": "r²SCAN", "before_relaxation": {"source": "a calculated one from the Alexandria database", "space_group": "C2/m", "cell": {"a": 8.798, "b": 4.085, "c": 8.544, "beta": 107.19}, "sites": [["Zr", "4i", 0.3193, 0, 0.775], ["Pd", "4i", 0.0221, 0, 0.3387], ["Pd", "4i", 0.3428, 0, 0.1097], ["Zn", "2a", 0, 0, 0], ["Zn", "4i", 0.35, 0, 0.4409]]}}, "notes_on_the_results": {"notes": ["No lower state came from starting with parallel or opposed spins."]}, "run_times": {"relaxation_and_ground_state": ["The learned potential PET-MAD, first guess at the structure, which DFT may not use (9 atoms): 14 s on 4 vCPUs (AMD EPYC).", "r²SCAN single point, 3 runs (9 atoms): from 11 s (240 k-points, light settings) to 13 s (288 k-points, light settings) on 4 vCPUs (AMD EPYC), summing to 37 s.", "r²SCAN single point, 9 runs: from 6 s (9 atoms, 240 k-points, spin-polarised, light settings) to 33 s (18 atoms, 144 k-points, spin-polarised, light settings) on 16 vCPUs (AMD EPYC), summing to 2.2 min.", "r²SCAN relaxation (9 atoms, 288 k-points, 5 steps): 13 s on 16 vCPUs (AMD EPYC).", "r²SCAN single point with band energies (9 atoms, 300 k-points, bands at 418 k-points): 19 s on 16 vCPUs (AMD EPYC).", "Together these used 48 vCPU-minutes."]}}